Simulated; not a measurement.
{"formula": "LaAu11Zn", "space_group": "C2/m", "property": "optical response and colour of a metal", "method": {"name": "r²SCAN", "program": "dft", "known_error": "In our tests on 21 metals, its reflectance near 633 nm missed the measured one by 4 percentage points in the median, but by 19 to 28 in copper, TiN and AuAl₂, and in an earlier test by 38 in VN."}, "notes": ["The spectrum is that of independent particles, without local fields or spin–orbit coupling. The free electrons' damping isn't calculated, but taken as 0.1 eV. The transitions between bands are smeared by 0.1 eV, and their lifetimes, which would smooth peaks and dips, are left out.", "A reflectance is a flat surface's at normal incidence, and the colour is that of its mirror reflection in daylight. They and ε are means over polarisations. The film is free-standing and has that mean ε, and the sunlight is AM1.5G. The sphere is far smaller than the wavelength, and a value for a range is a mean over photon energy.", "r²SCAN puts the filled d bands of Au too high, so any transitions from them begin too low, in a true metal by some tenths of an eV. r²SCAN misplaces the f levels of La, so the transitions from or to them are unreliable.", "The lowest plasmon is taken as the first energy at which ε₁ rises through zero with an ε₂ under 2, or under 5 if that zero is sharp."], "values": {"unscreened_plasma_energy_of_free_electrons_eV": 4.53, "least_unscreened_plasma_energy_over_polarisations_eV": 3.7, "polarisation_of_plasmon_and_onset": "in the direction in which the crystal conducts best", "lowest_plasmon_eV": null, "interband_onset_eV": null, "reflectance_percent": {"450 nm": 48, "550 nm": 65, "633 nm": 68, "650 nm": 69}, "permittivity_at_633_nm": {"ε1": -11, "ε2": 15}, "interband_ε2": {"0.5 eV": 106, "0.75 eV": 61, "1 eV": 49, "1.25 eV": 34, "1.5 eV": 23, "2 eV": 15, "3 eV": 9.2, "5 eV": 5.7}, "plasmonic_quality_−ε1/ε2_at_633_nm": 0.73, "colour_CIELAB": {"L*": 84, "a*": -2, "b*": 14, "C*": 15}, "sunlight_absorbed_by_an_opaque_piece_percent": 32, "daylight_through_a_10_nm_film_percent": 32, "width_of_hyperbolic_range_eV": 0.0, "absorption_of_a_small_sphere_in_water_um2_per_um3": {"400 to 700 nm": 24, "700 to 1350 nm": 3.6}, "mean_interband_ε2_from_800_to_2500_nm": 49}, "structure": {"cell": {"a": 5.517, "b": 13.342, "c": 7.136, "beta": 110.36}, "sites": [["La", "2a", 0, 0, 0], ["Au", "2c", 0, 0, 0.5], ["Au", "4e", 0.25, 0.25, 0], ["Au", "8j", 0.0895, 0.3945, 0.2202], ["Au", "8j", 0.1684, 0.1715, 0.3506], ["Zn", "2d", 0, 0.5, 0.5]], "relaxed_in": "r²SCAN", "starting_structure": "a calculated one from the Alexandria database"}, "ground_state": {"method": "r²SCAN", "program": "dft", "energy_above_hull_meV_per_atom": 16, "magnetic_order": "none"}, "notes_on_the_results": {"notes": ["The free electrons' plasma energy is 4.53 eV (5.2 at 7° from c, 4.6 along b and 3.7 nearly perpendicular to the bc plane). The plasmon is given for light polarised in the direction in which the crystal conducts best. That polarisation's ε₁ first rises through zero at 6.54 eV, but with an ε₂ of 3.3 that is too damped to count as a plasmon. With such a loss a zero counts only if its width is under a fifth of its energy, and this one's width is 3.39 eV. That polarisation has no plasmon up to 23 eV.", "For light polarised in the direction in which the crystal conducts best, the ε₂ of the transitions between bands is already over 1 at 0.3 eV, the lowest energy that is looked at, so no onset is given.", "At 633 nm, depending on the polarisation, the reflectance runs from 66 to 69%, a contrast of 3 points.", "The absorption of a small sphere of it in water has no strong, clear peak between 0.5 and 5 eV, but rises to 87 μm² per μm³ by 5 eV. The sphere's plasmon needs ε₁ near −3.5 and a small ε₂.", "From 6.53 eV to 6.68 eV, ε₁ is negative for one polarisation and positive for another. But to count as hyperbolic it has to be larger in size than ε₂ in both, and no such range is 0.05 eV wide. Within that stretch it comes nearest at 6.60 eV, where ε is −0.11 + 3.2i perpendicular to the bc plane and 0.11 + 3.2i along b."]}, "run_times": {"this_property": ["r²SCAN single point with independent-particle optics (13 atoms, 240 k-points, 201 bands, k·p interpolation between the k-points): 72 s on 16 vCPUs (AMD EPYC)."]}}